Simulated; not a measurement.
{"material": "InSb/Hg₀.₁₂₅Cd₀.₂₅Mg₀.₆₂₅Te on InSb(110)", "family": "junctions between semiconductors of different families", "design": {"substrate": "InSb", "face": "110", "first": "InSb", "second": "Hg0.125Cd0.25Mg0.625Te"}, "junction": "InSb/Hg₀.₁₂₅Cd₀.₂₅Mg₀.₆₂₅Te on InSb(110)", "substrate": "InSb", "face": "110", "method": "VASP. Each layer is strained to the substrate's lattice and relaxed in r²SCAN+rVV10. Its band edges are HSE06's, plus the shift that spin–orbit coupling gives the valence edge in r²SCAN. A superlattice of the two, relaxed in r²SCAN, lines them up. An alloy's conduction edge is the centre of its lowest unfolded valley. Its valence edge comes from the centre of its cell's three top levels, split again by the standard three-band formula, with its parents' calculated splitting under this strain and the cell's own strength of spin–orbit coupling.", "check_against_measurements": {"summary": "Against 14 measured junctions between families, the barrier for holes missed by 0.38 eV on average and by up to 0.75. Ten have germanium or its tin alloy as one side, six of them from one laboratory, and all ten steps came out too large in size. Only two join a III–V to a II–VI, and both came out about 0.2 eV too small. The other two, with silicon and copper chloride, came out 0.6 eV too small, and silicon-rich layers were left out of these rules after that was seen. Ten were measured on (001), where the offset depends on the interface's make-up, and all were calculated on (110). Barriers for electrons missed by 0.34 on average, their changes were no better than predicting none, and the gaps weren't scored.", "properties": {"barrier for holes": {"bar": "missed, with values 0.38 eV off on average against a bar of 0.34, though its error in a change is 0.17 where predicting no change has 0.49", "least_change_taken_as_resolved": "0.65 eV"}}, "failed": {"barrier for electrons": "an error in a change of 0.34 eV, against a bar of 0.17 and 0.33 for predicting no change"}}, "limits": "The atoms are at rest and the interfaces abrupt. Each layer is taken as coherent and uniform, whether or not it could be grown so. This method's gaps are mostly too small, by up to about 0.3 eV in cubic III–V compounds, 0.5 in cubic II–VI ones and 0.9 in ZnO, so it can close a narrow gap that is really open. Real interfaces between families mix and dope each other, which is left out. Against the centre of the top levels in cells of 256 atoms, in r²SCAN without spin–orbit coupling, an alloy's valence edge was mostly within 0.04 eV, but up to 0.12 too low in alloys of very unlike anions, whose highest, partly localised level lay up to 0.18 above it. The small cell also mixes the valleys, so the conduction edge can lie 0.3 eV above the cell's lowest level, and is then uncertain by about 0.1.", "definition": "A barrier is the step in energy that a carrier meets in passing from the first layer into the second, as the mean of the superlattice's two interfaces. For electrons it is the second layer's conduction edge less the first's, and for holes the first layer's valence edge less the second's.", "barriers_eV": {"HSE06": {"electrons": 0.81, "holes": 1.084}, "HSE06 with spin–orbit coupling": {"electrons": 0.81, "holes": 1.09}}, "alignment_as_calculated": "of type I, with both carriers in the first layer", "first_layer": {"material": "InSb", "cell": "four atoms", "unstrained_a_by_Vegards_law_A": 6.527, "mean_strain_in_plane_percent": 0.0, "strain_along_growth_axis_percent": 0.0, "mean_tensile_stress_in_plane_GPa": 0.0, "mean_bond_lengths_A": {"In–Sb": 2.826}, "band_gap_eV": {"HSE06": 0.308, "HSE06 with spin–orbit coupling": 0.077}, "HSE06_valleys_above_conduction_edge_eV": {"Γ": [-0.0], "L": [0.74, 0.74, 0.74, 0.74], "Δ": [1.42, 1.42, 1.42], "X": [1.55, 1.55, 1.55]}, "r2SCAN_splitting_of_top_two_valence_bands_eV": 0.0, "structure_before_relaxing": {"cell_A": [[4.615, 0.0, 0.0], [0.0, 6.527, 0.0], [0.0, 0.0, 4.615]], "symbols": ["In", "Sb", "In", "Sb"], "positions_A": [[0.0, 0.0, 1.154], [0.0, 1.632, 3.461], [2.308, 3.264, 3.461], [2.308, 4.895, 1.154]]}, "structure_after_relaxing": {"cell_A": [[4.615, 0.0, 0.0], [0.0, 6.527, 0.0], [0.0, 0.0, 4.615]], "symbols": ["In", "Sb", "In", "Sb"], "positions_A": [[0.0, 0.0, 1.154], [0.0, 1.632, 3.461], [2.308, 3.264, 3.461], [2.308, 4.895, 1.154]]}}, "second_layer": {"material": "Hg0.125Cd0.25Mg0.625Te", "cell": "one special quasirandom structure of 32 atoms", "unstrained_a_by_Vegards_law_A": 6.482, "mean_strain_in_plane_percent": 0.69, "strain_along_growth_axis_percent": -0.69, "mean_tensile_stress_in_plane_GPa": 0.5, "mean_bond_lengths_A": {"Cd–Te": 2.835, "Hg–Te": 2.844, "Mg–Te": 2.799}, "band_gap_eV": {"HSE06": 2.202, "HSE06 with spin–orbit coupling": 1.977}, "HSE06_valleys_above_conduction_edge_eV": {"Γ": [0.0], "L": [0.89, 0.8, 0.96, 0.95], "X": [1.06, 1.07, 1.06], "Δ": [1.15, 1.16, 1.15]}, "splitting_of_top_two_valence_bands_from_its_parents_under_this_strain_eV": 0.045, "small_cells_own_highest_level_above_the_valence_edge_eV": 0.021, "structure_before_relaxing": {"cell_A": [[9.231, 0.0, 0.0], [0.0, 13.054, 0.0], [0.0, 0.0, 9.129]], "symbols": ["Hg", "Te", "Cd", "Te", "Cd", "Te", "Cd", "Te", "Mg", "Te", "Cd", "Te", "Mg", "Te", "Mg", "Te", "Mg", "Te", "Hg", "Te", "Mg", "Te", "Mg", "Te", "Mg", "Te", "Mg", "Te", "Mg", "Te", "Mg", "Te"], "positions_A": [[0.0, 0.0, 1.141], [0.0, 1.632, 3.423], [2.308, 3.264, 3.423], [2.308, 4.895, 1.141], [0.0, 0.0, 5.706], [0.0, 1.632, 7.988], [2.308, 3.264, 7.988], [2.308, 4.895, 5.706], [0.0, 6.527, 1.141], [0.0, 8.159, 3.423], [2.308, 9.79, 3.423], [2.308, 11.422, 1.141], [0.0, 6.527, 5.706], [0.0, 8.159, 7.988], [2.308, 9.79, 7.988], [2.308, 11.422, 5.706], [4.615, 0.0, 1.141], [4.615, 1.632, 3.423], [6.923, 3.264, 3.423], [6.923, 4.895, 1.141], [4.615, 0.0, 5.706], [4.615, 1.632, 7.988], [6.923, 3.264, 7.988], [6.923, 4.895, 5.706], [4.615, 6.527, 1.141], [4.615, 8.159, 3.423], [6.923, 9.79, 3.423], [6.923, 11.422, 1.141], [4.615, 6.527, 5.706], [4.615, 8.159, 7.988], [6.923, 9.79, 7.988], [6.923, 11.422, 5.706]]}, "structure_after_relaxing": {"cell_A": [[9.231, 0.0, 0.0], [0.0, 13.054, 0.0], [0.0, 0.0, 9.103]], "symbols": ["Hg", "Te", "Cd", "Te", "Cd", "Te", "Cd", "Te", "Mg", "Te", "Cd", "Te", "Mg", "Te", "Mg", "Te", "Mg", "Te", "Hg", "Te", "Mg", "Te", "Mg", "Te", "Mg", "Te", "Mg", "Te", "Mg", "Te", "Mg", "Te"], "positions_A": [[-0.012, -0.026, 1.133], [0.001, 1.642, 3.422], [2.318, 3.273, 3.412], [2.309, 4.95, 1.134], [-0.013, -0.04, 5.697], [-0.015, 1.665, 7.955], [2.331, 3.254, 7.966], [2.309, 4.95, 5.692], [-0.003, 6.525, 1.135], [-0.029, 8.147, 3.414], [2.309, 9.764, 3.416], [2.339, 11.42, 1.116], [-0.002, 6.525, 5.692], [-0.0, 8.173, 7.965], [2.307, 9.771, 7.965], [2.334, 11.425, 5.715], [4.617, -0.003, 1.137], [4.608, 1.607, 3.414], [6.915, 3.282, 3.414], [6.921, 4.934, 1.095], [4.617, -0.006, 5.691], [4.651, 1.62, 7.965], [6.921, 3.256, 7.965], [6.922, 4.935, 5.733], [4.617, 6.525, 1.134], [4.648, 8.141, 3.413], [6.924, 9.781, 3.414], [6.88, 11.397, 1.137], [4.617, 6.526, 5.691], [4.615, 8.168, 7.966], [6.923, 9.774, 7.965], [6.886, 11.4, 5.69]]}}, "superlattice_before_relaxing": {"cell_A": [[9.231, 0.0, 0.0], [0.0, 13.054, 0.0], [0.0, 0.0, 36.668]], "symbols": ["In", "Sb", "In", "Sb", "In", "Sb", "In", "Sb", "In", "Sb", "In", "Sb", "In", "Sb", "In", "Sb", "In", "Sb", "In", "Sb", "In", "Sb", "In", "Sb", "In", "Sb", "In", "Sb", "In", "Sb", "In", "Sb", "In", "Sb", "In", "Sb", "In", "Sb", "In", "Sb", "In", "Sb", "In", "Sb", "In", "Sb", "In", "Sb", "In", "Sb", "In", "Sb", "In", "Sb", "In", "Sb", "In", "Sb", "In", "Sb", "In", "Sb", "In", "Sb", "Hg", "Te", "Cd", "Te", "Cd", "Te", "Cd", "Te", "Mg", "Te", "Cd", "Te", "Mg", "Te", "Mg", "Te", "Mg", "Te", "Hg", "Te", "Mg", "Te", "Mg", "Te", "Mg", "Te", "Mg", "Te", "Mg", "Te", "Mg", "Te", "Hg", "Te", "Cd", "Te", "Cd", "Te", "Cd", "Te", "Mg", "Te", "Cd", "Te", "Mg", "Te", "Mg", "Te", "Mg", "Te", "Hg", "Te", "Mg", "Te", "Mg", "Te", "Mg", "Te", "Mg", "Te", "Mg", "Te", "Mg", "Te"], "positions_A": [[0.0, 0.0, 1.154], [0.0, 1.632, 3.461], [2.308, 3.264, 3.461], [2.308, 4.895, 1.154], [0.0, 0.0, 5.769], [0.0, 1.632, 8.077], [2.308, 3.264, 8.077], [2.308, 4.895, 5.769], [0.0, 0.0, 10.384], [0.0, 1.632, 12.692], [2.308, 3.264, 12.692], [2.308, 4.895, 10.384], [0.0, 0.0, 15.0], [0.0, 1.632, 17.307], [2.308, 3.264, 17.307], [2.308, 4.895, 15.0], [0.0, 6.527, 1.154], [0.0, 8.159, 3.461], [2.308, 9.79, 3.461], [2.308, 11.422, 1.154], [0.0, 6.527, 5.769], [0.0, 8.159, 8.077], [2.308, 9.79, 8.077], [2.308, 11.422, 5.769], [0.0, 6.527, 10.384], [0.0, 8.159, 12.692], [2.308, 9.79, 12.692], [2.308, 11.422, 10.384], [0.0, 6.527, 15.0], [0.0, 8.159, 17.307], [2.308, 9.79, 17.307], [2.308, 11.422, 15.0], [4.615, 0.0, 1.154], [4.615, 1.632, 3.461], [6.923, 3.264, 3.461], [6.923, 4.895, 1.154], [4.615, 0.0, 5.769], [4.615, 1.632, 8.077], [6.923, 3.264, 8.077], [6.923, 4.895, 5.769], [4.615, 0.0, 10.384], [4.615, 1.632, 12.692], [6.923, 3.264, 12.692], [6.923, 4.895, 10.384], [4.615, 0.0, 15.0], [4.615, 1.632, 17.307], [6.923, 3.264, 17.307], [6.923, 4.895, 15.0], [4.615, 6.527, 1.154], [4.615, 8.159, 3.461], [6.923, 9.79, 3.461], [6.923, 11.422, 1.154], [4.615, 6.527, 5.769], [4.615, 8.159, 8.077], [6.923, 9.79, 8.077], [6.923, 11.422, 5.769], [4.615, 6.527, 10.384], [4.615, 8.159, 12.692], [6.923, 9.79, 12.692], [6.923, 11.422, 10.384], [4.615, 6.527, 15.0], [4.615, 8.159, 17.307], [6.923, 9.79, 17.307], [6.923, 11.422, 15.0], [9.219, 13.028, 19.595], [0.001, 1.642, 21.883], [2.318, 3.273, 21.873], [2.309, 4.95, 19.595], [9.218, 13.014, 24.158], [9.216, 1.665, 26.416], [2.331, 3.254, 26.427], [2.309, 4.95, 24.153], [9.227, 6.525, 19.596], [9.202, 8.147, 21.875], [2.309, 9.764, 21.877], [2.339, 11.42, 19.577], [9.228, 6.525, 24.153], [9.23, 8.173, 26.427], [2.307, 9.771, 26.427], [2.334, 11.425, 24.176], [4.617, 13.051, 19.598], [4.608, 1.607, 21.875], [6.915, 3.282, 21.875], [6.921, 4.934, 19.556], [4.617, 13.048, 24.152], [4.651, 1.62, 26.426], [6.921, 3.256, 26.426], [6.922, 4.935, 24.194], [4.617, 6.525, 19.595], [4.648, 8.141, 21.874], [6.924, 9.781, 21.875], [6.88, 11.397, 19.598], [4.617, 6.526, 24.153], [4.615, 8.168, 26.427], [6.923, 9.774, 26.426], [6.886, 11.4, 24.151], [9.219, 13.028, 28.698], [0.001, 1.642, 30.986], [2.318, 3.273, 30.977], [2.309, 4.95, 28.699], [9.218, 13.014, 33.261], [9.216, 1.665, 35.519], [2.331, 3.254, 35.53], [2.309, 4.95, 33.257], [9.227, 6.525, 28.699], [9.202, 8.147, 30.978], [2.309, 9.764, 30.98], [2.339, 11.42, 28.68], [9.228, 6.525, 33.256], [9.23, 8.173, 35.53], [2.307, 9.771, 35.53], [2.334, 11.425, 33.279], [4.617, 13.051, 28.701], [4.608, 1.607, 30.979], [6.915, 3.282, 30.978], [6.921, 4.934, 28.659], [4.617, 13.048, 33.255], [4.651, 1.62, 35.53], [6.921, 3.256, 35.529], [6.922, 4.935, 33.297], [4.617, 6.525, 28.699], [4.648, 8.141, 30.977], [6.924, 9.781, 30.978], [6.88, 11.397, 28.702], [4.617, 6.526, 33.256], [4.615, 8.168, 35.53], [6.923, 9.774, 35.529], [6.886, 11.4, 33.254]]}, "superlattice_after_relaxing": {"cell_A": [[9.231, 0.0, 0.0], [0.0, 13.054, 0.0], [0.0, 0.0, 36.668]], "symbols": ["In", "Sb", "In", "Sb", "In", "Sb", "In", "Sb", "In", "Sb", "In", "Sb", "In", "Sb", "In", "Sb", "In", "Sb", "In", "Sb", "In", "Sb", "In", "Sb", "In", "Sb", "In", "Sb", "In", "Sb", "In", "Sb", "In", "Sb", "In", "Sb", "In", "Sb", "In", "Sb", "In", "Sb", "In", "Sb", "In", "Sb", "In", "Sb", "In", "Sb", "In", "Sb", "In", "Sb", "In", "Sb", "In", "Sb", "In", "Sb", "In", "Sb", "In", "Sb", "Hg", "Te", "Cd", "Te", "Cd", "Te", "Cd", "Te", "Mg", "Te", "Cd", "Te", "Mg", "Te", "Mg", "Te", "Mg", "Te", "Hg", "Te", "Mg", "Te", "Mg", "Te", "Mg", "Te", "Mg", "Te", "Mg", "Te", "Mg", "Te", "Hg", "Te", "Cd", "Te", "Cd", "Te", "Cd", "Te", "Mg", "Te", "Cd", "Te", "Mg", "Te", "Mg", "Te", "Mg", "Te", "Hg", "Te", "Mg", "Te", "Mg", "Te", "Mg", "Te", "Mg", "Te", "Mg", "Te", "Mg", "Te"], "positions_A": [[-0.002, -0.027, 1.263], [-0.005, 1.735, 3.461], [2.308, 3.363, 3.459], [2.309, 4.947, 1.134], [0.001, 0.093, 5.761], [0.001, 1.726, 8.067], [2.309, 3.356, 8.081], [2.309, 4.985, 5.773], [-0.0, 0.089, 10.367], [-0.001, 1.721, 12.673], [2.308, 3.354, 12.694], [2.307, 4.988, 10.388], [-0.0, 0.076, 14.969], [-0.003, 1.735, 17.247], [2.36, 3.275, 17.198], [2.311, 5.013, 14.985], [-0.023, 6.52, 1.26], [-0.002, 8.272, 3.465], [2.308, 9.913, 3.429], [2.306, 11.432, 1.064], [0.0, 6.619, 5.762], [0.0, 8.249, 8.074], [2.308, 9.882, 8.072], [2.308, 11.512, 5.763], [-0.0, 6.621, 10.386], [0.0, 8.248, 12.699], [2.308, 9.885, 12.696], [2.307, 11.512, 10.383], [-0.001, 6.653, 15.035], [-0.0, 8.171, 17.401], [2.311, 9.765, 17.217], [2.318, 11.517, 15.006], [4.617, -0.029, 1.253], [4.621, 1.733, 3.454], [6.923, 3.384, 3.434], [6.922, 4.897, 1.061], [4.615, 0.094, 5.76], [4.615, 1.722, 8.073], [6.923, 3.355, 8.072], [6.923, 4.985, 5.763], [4.616, 0.088, 10.381], [4.615, 1.72, 12.692], [6.922, 3.355, 12.692], [6.924, 4.986, 10.382], [4.615, 0.123, 15.023], [4.615, 1.62, 17.409], [6.868, 3.278, 17.201], [6.918, 5.014, 14.984], [4.639, 6.521, 1.267], [4.618, 8.275, 3.468], [6.924, 9.916, 3.438], [6.925, 11.425, 1.065], [4.616, 6.62, 5.762], [4.615, 8.249, 8.072], [6.923, 9.881, 8.075], [6.923, 11.514, 5.769], [4.616, 6.618, 10.381], [4.615, 8.253, 12.686], [6.923, 9.884, 12.7], [6.924, 11.51, 10.386], [4.615, 6.659, 15.017], [4.615, 8.16, 17.393], [6.919, 9.766, 17.221], [6.911, 11.518, 15.01], [9.222, 13.122, 19.403], [0.009, 1.528, 21.887], [2.31, 3.166, 21.892], [2.309, 4.872, 19.603], [9.22, 12.925, 24.175], [9.204, 1.59, 26.425], [2.321, 3.183, 26.42], [2.313, 4.885, 24.148], [9.231, 6.468, 19.625], [9.204, 8.059, 21.915], [2.311, 9.677, 21.876], [2.31, 11.383, 19.603], [9.224, 6.447, 24.19], [9.226, 8.098, 26.444], [2.304, 9.678, 26.424], [2.34, 11.336, 24.184], [4.627, 12.963, 19.631], [4.609, 1.511, 21.916], [6.935, 3.159, 21.911], [6.92, 4.871, 19.605], [4.622, 12.956, 24.188], [4.645, 1.545, 26.44], [6.908, 3.179, 26.431], [6.92, 4.861, 24.206], [4.614, 6.472, 19.627], [4.657, 8.064, 21.909], [6.936, 9.691, 21.874], [6.923, 11.361, 19.628], [4.623, 6.454, 24.184], [4.615, 8.093, 26.444], [6.92, 9.689, 26.421], [6.885, 11.309, 24.149], [9.221, 12.945, 28.705], [0.003, 1.558, 30.999], [2.32, 3.194, 30.962], [2.309, 4.884, 28.692], [9.219, 12.924, 33.274], [9.218, 1.593, 35.538], [2.315, 3.26, 35.59], [2.307, 4.872, 33.241], [9.224, 6.453, 28.703], [9.2, 8.067, 30.983], [2.315, 9.678, 30.955], [2.347, 11.339, 28.663], [9.228, 6.433, 33.247], [9.227, 8.115, 35.501], [2.306, 9.712, 35.524], [2.337, 11.334, 33.258], [4.622, 12.973, 28.703], [4.607, 1.518, 30.985], [6.914, 3.199, 30.961], [6.921, 4.863, 28.653], [4.615, 12.952, 33.256], [4.626, 1.569, 35.502], [6.914, 3.185, 35.509], [6.921, 4.856, 33.28], [4.62, 6.453, 28.704], [4.656, 8.055, 30.988], [6.926, 9.695, 30.956], [6.877, 11.313, 28.69], [4.615, 6.432, 33.256], [4.615, 8.112, 35.51], [6.921, 9.721, 35.511], [6.882, 11.315, 33.222]]}, "run_times": ["r²SCAN+rVV10 relaxation of a strained layer in VASP, 2 runs (4 to 32 atoms): 134 to 4,631 s each on 16 vCPUs (AMD EPYC).", "r²SCAN and HSE06 levels of a strained layer in VASP, 2 runs (4 to 32 atoms): 279 to 2,040 s each on 16 vCPUs (AMD EPYC).", "r²SCAN levels of a strained layer, without and with spin–orbit coupling, in VASP, 2 runs (4 to 32 atoms): 91 to 1,432 s each on 16 vCPUs (AMD EPYC).", "r²SCAN relaxation of the superlattice in VASP (128 atoms): 5,678 s on 60 vCPUs (AMD EPYC)."]}